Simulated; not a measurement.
{"title": "On CuI(110), one Cu atom takes 1 py", "sort": "ligand addition", "process": "A model of a step in thermal atomic layer etching. Materials and reagents are varied systematically, so this pair needn't be a known or workable etch.", "surface": "CuI(110). The reacting atom is one of the top Cu atoms, chosen for its low coordination. It starts with 3 I as neighbours, of which no I is terminal.", "notation": "Each energy is that of its equation's right side less the left, so it's negative where energy is released. What isn't in square brackets is a gas. py is pyridine.", "series": [{"series": "On chlorides, heavier halides and chlorinated surfaces, a metal atom takes 1 py", "what_changes": "the surface", "here": "CuI(110)"}, {"series": "On the (110) face of a copper(I) halide, a metal atom takes 1 py", "what_changes": "the compound", "here": "CuI"}, {"series": "On CuI(110), one Cu atom takes 1 of a neutral base", "what_changes": "the ligand", "here": "py"}, {"series": "On CuI(110), one Cu atom takes one py after another", "what_changes": "their number", "here": 1}], "method": {"slab": "The slab was cut from the crystal, at r²SCAN+rVV10's lattice, as a stoichiometric and nonpolar one whose ending the learned potential PET-MAD chose. Both its sides were relaxed in r²SCAN+rVV10 before its lowest atoms were held. For this record DFT relaxed all but the 12 held atoms of the slab's 48 (Cu₂₄I₂₄), in a periodic cell of 12.68 by 12.68 Å at 71° (1.52 nm²) that is 27.5 Å high.", "dft": "Plane-wave PAW DFT in our DFT code, with a cutoff of 570 eV (around which the plane waves fade out), a 2×2 mesh of k-points shifted from Γ by 0.5 and 0.5 of a step, Gaussian smearing of 0.02 eV and a dipole correction. Each gas is one molecule in a box, at the same cutoff. Structures were converged on r²SCAN+rVV10's own forces, to 0.03 eV/Å unless a doubt says otherwise, by our optimiser, in which a learned potential only chooses the next point. Each energy is then a single point with a search for lower electronic states, magnetic ones included. The values in HSE06-D3(BJ), rev-vdW-DF2, RPBE and ωB97M-V are such single points on r²SCAN+rVV10's structures, and not those methods' own minima or saddles. RPBE has no dispersion term, so can put a state that dispersion binds, as it does a large adsorbed molecule, far too high.", "search": "Each changed surface was searched with the potential PET-MAD-S 1.6, learned from r²SCAN without spin, with D3(BJ) added, in 144 to 624 relaxations from random starts, short hot dynamics, ligands placed anew and hops of anions. Only forms in which every ligand is whole and bonded to the reacting atom, and no other metal atom has moved by over 1.6 Å, were counted. Those counts include a deeper search, from new starts and with more moves of anions, for the surface without its Cu atom and 1 I. The vacancy was also searched without the limit on moves. Molecules' shapes and spins were searched with the learned potential OrbMol-v2. DFT relaxed the lowest one or few of each, and its own lowest is given. A lower form may exist.", "crystal": "The bulk crystal is CuI in the space group F-43m, relaxed in r²SCAN+rVV10, with a 6×6×6 mesh of k-points."}, "known_errors": ["This sort of step hasn't been checked against measurements on surfaces.", "A search with twice the effort and another seed led DFT to a form of one of the changed surfaces over 0.1 eV lower in 11 of 46 repeated cases (by up to 1.33 eV). Those repeats were made without any deeper search. On halides, slabs with 1.5 to 2.1 times the atoms changed 12 cases' energies by 0.076 eV on average (2.1% of their mean size), and by at most 0.22. VASP, on the same structures and where it found the same total moments, changed 26 cases' energies by 0.035 eV on average (1.3% of their mean size), and by at most 0.18. A finer k-mesh changed 24 cases' energies by 0.007 eV on average (0.2% of their mean size), and by at most 0.08.", "With two or more ligands on the atom, one search alone can miss a far lower form. ", "Molecules and crystals passed our check of the changes between like cases, against measured or tabulated enthalpies, which include the vibrations that these energies lack. r²SCAN+rVV10's mean errors, with their shares of the enthalpies' mean size, were 0.17 eV (5%) for 19 sublimations of halides, 0.10 eV (9%) for 13 gaseous dimers and adducts, 0.31 eV (33%) for 9 gas reactions that each exchange two to four F for Cl (half of it from InF₃ alone) and 0.33 eV (35%) for 4 reactions that form gaseous acetylacetonates. In the first two groups its values mostly lie above the enthalpies. On r²SCAN+rVV10's structures the four shares were 4, 8, 50 and 52% in HSE06-D3(BJ); 11, 10, 39 and 46% in rev-vdW-DF2; 43, 42, 41 and 53% in RPBE; 4, 5, 35 and 24% in ωB97M-V.", "Energies are electronic ones, extrapolated to no smearing, with no zero-point, thermal or entropy terms and no spin–orbit coupling. They hold for this slab and coverage, and the slab's size wasn't varied for this case.", "These are differences between minima. No barrier was calculated, nor any decomposition of the ligands, and each gas is the one written molecule, though some would condense or form larger ones."], "doubts": ["Some of these results are doubtful; see the notes after them."], "values": [{"quantity": "energy to take up the last ligand", "definition": "[the starting surface] + pyridine → [the surface with 1 py on its Cu atom]", "eV": {"r²SCAN+rVV10": -1.07, "HSE06-D3(BJ)": -1.01, "rev-vdW-DF2": -0.94, "RPBE": -0.19, "ωB97M-V": -0.93}, "agreement": "The 4 methods with dispersion agree on the sign, and span 0.14 eV, or 13% of r²SCAN+rVV10's value. RPBE, without dispersion, has the same sign as r²SCAN+rVV10."}, {"quantity": "energy for the atom to leave with its ligands", "definition": "[the surface with 1 py on its Cu atom] → [the surface without its Cu atom and 1 I] + CuI(py)", "eV": {"r²SCAN+rVV10": 2.67, "HSE06-D3(BJ)": 3.59, "rev-vdW-DF2": 2.18, "RPBE": 0.34, "ωB97M-V": 3.08}, "agreement": "The 4 methods with dispersion agree on the sign, and span 1.41 eV, or 53% of r²SCAN+rVV10's value. RPBE, without dispersion, has the same sign as r²SCAN+rVV10."}, {"quantity": "energy for the atom to leave as its plain halide", "definition": "[the starting surface] → [the surface without its Cu atom and 1 I] + CuI", "eV": {"r²SCAN+rVV10": 3.74, "HSE06-D3(BJ)": 4.42, "rev-vdW-DF2": 3.17, "RPBE": 1.77, "ωB97M-V": 3.94}, "agreement": "The 4 methods with dispersion agree on the sign, and span 1.25 eV, or 33% of r²SCAN+rVV10's value. RPBE, without dispersion, has the same sign as r²SCAN+rVV10."}, {"quantity": "energy of the whole removal from this site", "definition": "[the starting surface] + pyridine → [the surface without its Cu atom and 1 I] + CuI(py)", "eV": {"r²SCAN+rVV10": 1.6, "HSE06-D3(BJ)": 2.58, "rev-vdW-DF2": 1.24, "RPBE": 0.15, "ωB97M-V": 2.15}, "agreement": "The 4 methods with dispersion agree on the sign, and span 1.34 eV, or 84% of r²SCAN+rVV10's value. RPBE, without dispersion, has the same sign as r²SCAN+rVV10."}, {"quantity": "energy of the vacancy's healing", "definition": "[the surface without its Cu atom and 1 I] → [the surface without its Cu atom and 1 I, with its other metal atoms free to change sites]", "eV": {"HSE06-D3(BJ)": -0.4, "rev-vdW-DF2": -0.82, "RPBE": -0.42, "ωB97M-V": -0.46}}, {"quantity": "energy of the whole removal from the bulk crystal", "definition": "[one Cu atom's share of the bulk crystal] + pyridine → CuI(py)", "eV": {"r²SCAN+rVV10": 0.57, "HSE06-D3(BJ)": 0.97, "rev-vdW-DF2": 0.36, "RPBE": -0.2, "ωB97M-V": 0.67}, "agreement": "The 4 methods with dispersion agree on the sign, and span 0.61 eV, or 107% of r²SCAN+rVV10's value. RPBE, without dispersion, has the opposite sign to r²SCAN+rVV10."}], "notes": ["The energies of leaving and removal are to the vacancy at the atom's own site. Adding the energy of healing gives them once its neighbours have moved."], "states": {"about": "All of these are r²SCAN+rVV10's, unless a key names another method. An atom's number is its place in the cell, and a bonded neighbour is any atom within about 1.3 times the sum of the covalent radii. A slab's gap and edges are those of the whole thin slab at its k-points, surface states and underside included, so they aren't the material's own. Those points omit Γ, so they can overstate even the slab's gap, and serve only to compare states. Where a molecule has no bound empty level, its LUMO is a state of its box. The dipole is the whole cell's, and is positive where its positive end is on top. Numbers differ from state to state. Positions are those of the reacting atom, its ligands and their bonded neighbours, or of the atoms around a vacancy, with the vacuum along +z.", "each": [{"state": "the starting surface", "formula": "Cu₂₄I₂₄", "bonded_neighbours_Å": {"Cu16": "I42 2.52, I38 2.52, I35 2.53"}, "bonds_that_tie_it_to_the_surface_Å": {"Cu16": [2.52, 2.52, 2.53]}, "bader_charges_e": {"Cu16": 0.36}, "gap_eV": {"r²SCAN+rVV10": 2.58, "HSE06-D3(BJ)": 3.56}, "band_edges_from_the_vacuum_eV": {"r²SCAN+rVV10": {"highest_filled": -5.01, "lowest_empty": -2.44}, "HSE06-D3(BJ)": {"highest_filled": -5.78, "lowest_empty": -2.23}}, "dipole_e_Å": 0.01, "positions_Å": "Cu16 4.21 -0.46 11.79; I35 4.22 1.65 10.40; I38 6.33 -1.45 12.74; I42 2.10 -1.45 12.74"}, {"state": "the surface with 1 py on its Cu atom", "formula": "Cu₂₄C₅H₅NI₂₄", "other_starts_relaxed_by_dft_lie_higher_by_eV": [0.0, 0.24], "bonded_neighbours_Å": {"Cu16": "N49 1.98, I42 2.61, I35 2.61, I38 2.61"}, "bonds_that_tie_it_to_the_surface_Å": {"Cu16": [2.61, 2.61, 2.61]}, "ligands'_bonds_to_metal_atoms_Å": ["py: N49–Cu16 1.98"], "rise_from_its_starting_place_Å": 0.79, "bader_charges_e": {"Cu16": 0.47, "N49": -1.3, "sum over the ligands": 0.05}, "gap_eV": {"r²SCAN+rVV10": 2.11, "HSE06-D3(BJ)": 3.2}, "band_edges_from_the_vacuum_eV": {"r²SCAN+rVV10": {"highest_filled": -4.27, "lowest_empty": -2.17}, "HSE06-D3(BJ)": {"highest_filled": -5.01, "lowest_empty": -1.81}}, "dipole_e_Å": 0.64, "positions_Å": "Cu16 4.18 0.09 12.58; I35 4.21 1.56 10.43; I38 6.29 -1.45 12.68; I42 2.10 -1.49 12.65; N49 4.15 1.22 14.21; C50 2.99 1.58 14.79; C51 2.94 2.37 15.92; C52 4.12 2.81 16.49; C53 5.32 2.45 15.89; C54 5.29 1.66 14.76; H55 2.09 1.21 14.31; H56 1.97 2.63 16.34; H57 4.11 3.44 17.37; H58 6.27 2.79 16.29; H59 6.21 1.35 14.26"}, {"state": "pyridine", "formula": "C₅H₅N", "bader_charges_e": {"N1": -1.24}}, {"state": "the surface without its Cu atom and 1 I", "formula": "Cu₂₃I₂₃", "bonded_neighbours_Å": {"I40": "Cu23 2.47, Cu20 2.51", "I36": "Cu21 2.45, Cu11 2.51", "Cu15": "I43 2.51, I28 2.51, I29 2.52", "Cu21": "I36 2.45, I37 2.48", "I33": "Cu17 2.53, Cu2 2.56, Cu8 2.58", "Cu16": "I38 2.52, I30 2.53, I32 2.54", "Cu17": "I33 2.53, I39 2.55, I25 2.56", "Cu2": "I45 2.55, I33 2.56, I24 2.67, I29 2.69"}, "gap_eV": {"r²SCAN+rVV10": 1.85, "HSE06-D3(BJ)": 2.79}, "dipole_e_Å": -0.33, "positions_Å": "Cu2 8.48 0.34 8.25; Cu15 4.23 -0.35 7.65; Cu16 1.41 3.63 10.55; Cu17 7.30 3.72 10.51; Cu21 8.50 -1.51 11.91; I33 8.38 1.44 10.55; I36 6.22 -1.36 12.77; I40 2.30 -1.13 12.64"}, {"state": "CuI(py)", "formula": "CuC₅H₅NI", "bonded_neighbours_Å": {"Cu1": "N3 1.86, I2 2.35"}, "bader_charges_e": {"Cu1": 0.42, "I2": -0.51, "N3": -1.29}, "homo_lumo_gap_eV": {"r²SCAN+rVV10": 2.27, "HSE06-D3(BJ)": 3.03}, "positions_Å": "Cu1 8.56 9.01 10.24; I2 8.59 8.99 12.58; N3 8.53 9.01 8.37; C4 9.66 9.20 7.66; C5 9.67 9.22 6.28; C6 8.48 9.03 5.59; C7 7.32 8.84 6.32; C8 7.38 8.83 7.70; H9 10.56 9.34 8.24; H10 10.61 9.37 5.76; H11 8.47 9.04 4.51; H12 6.36 8.69 5.82; H13 6.49 8.69 8.30"}, {"state": "CuI", "formula": "CuI", "bonded_neighbours_Å": {"Cu1": "I2 2.32"}, "bader_charges_e": {"Cu1": 0.34, "I2": -0.34}}, {"state": "the surface without its Cu atom and 1 I, with its other metal atoms free to change sites", "formula": "Cu₂₃I₂₃", "other_starts_relaxed_by_dft_lie_higher_by_eV": [0.08, 0.12], "bonded_neighbours_Å": {"I34": "Cu16 2.56, Cu17 2.57, Cu15 2.60", "I40": "Cu20 2.50, Cu23 2.51", "Cu11": "I30 2.54, I32 2.55, I28 2.56", "Cu17": "I26 2.56, I34 2.57, I39 2.59", "Cu16": "I34 2.56, I33 2.57, I38 2.59", "Cu15": "I34 2.60, I43 2.65, I26 2.94, I33 2.95", "Cu5": "I46 2.56, I28 2.57, I27 2.61", "Cu12": "I37 2.53, I24 2.55, I35 2.67"}, "gap_eV": {"r²SCAN+rVV10": 1.45, "HSE06-D3(BJ)": 2.37}, "dipole_e_Å": -0.17}]}, "notes_on_the_results": {"doubts": ["In the surface with 1 py on its Cu atom two Cu atoms are only 2.72 Å apart, against 3.34 at the start, so they may have bonded.", "In the surface without its Cu atom and 1 I two Cu atoms are only 2.52 Å apart, against 3.34 at the start, so they may have bonded.", "Against the bulk crystal the vacancy costs 1.03 eV in r²SCAN+rVV10 but 1.61 in HSE06-D3(BJ), so its form may be peculiar to the former."]}, "run_times": ["r²SCAN+rVV10 relaxation in our DFT code, with the learned potential PET-MAD choosing the steps, 8 runs (46 to 59 atoms): 52 to 956 s each on 16 vCPUs (AMD EPYC).", "r²SCAN+rVV10 single point in our DFT code, with a search for lower electronic states, 8 runs (46 to 59 atoms): 168 to 411 s each on 16 vCPUs (AMD EPYC).", "search for low forms with the learned potential PET-MAD and D3(BJ), 5 runs (46 to 59 atoms): 577 to 1,329 s each on 16 vCPUs (AMD EPYC, Intel Xeon).", "search for low forms with the learned potential PET-MAD and D3(BJ) (48 atoms): 972 s on 32 vCPUs (AMD EPYC).", "rev-vdW-DF2 single point in our DFT code, with a search for lower electronic states, 4 runs (46 to 59 atoms): 75 to 108 s each on 16 vCPUs (AMD EPYC).", "RPBE single point in our DFT code, with a search for lower electronic states, 4 runs (46 to 59 atoms): 69 to 92 s each on 16 vCPUs (AMD EPYC).", "HSE06-D3(BJ) single point in our DFT code, with a search for lower electronic states, 3 runs (46 to 59 atoms): 32 to 37 s each on one H200.", "ωB97M-V single point in our DFT code, with a search for lower electronic states, 4 runs (46 to 59 atoms): 91 to 107 s each on one H200.", "search for a molecule's low forms with the learned potential OrbMol-v2, 3 runs (2 to 13 atoms): 12 to 144 s each on 8 vCPUs (AMD EPYC, Intel Xeon).", "r²SCAN+rVV10 relaxation of a molecule in our DFT code, with the learned potential OrbMol-v2 choosing the steps, 3 runs (2 to 13 atoms): 15 to 314 s each on 16 vCPUs (AMD EPYC).", "r²SCAN+rVV10 single point of a molecule in our DFT code, with a search for lower electronic states, 2 runs (2 to 11 atoms): 42 to 74 s each on 8 vCPUs (AMD EPYC).", "rev-vdW-DF2 single point of a molecule in our DFT code, with a search for lower electronic states, 2 runs (2 to 11 atoms): 19 to 30 s each on 8 vCPUs (AMD EPYC).", "RPBE single point of a molecule in our DFT code, with a search for lower electronic states, 2 runs (2 to 11 atoms): 14 to 16 s each on 8 vCPUs (AMD EPYC).", "HSE06-D3(BJ) single point of a molecule in our DFT code, with a search for lower electronic states, 2 runs (2 to 11 atoms): 29 to 37 s each on 8 vCPUs (AMD EPYC).", "ωB97M-V single point of a molecule in our DFT code, with a search for lower electronic states, 2 runs (2 to 11 atoms): 92 to 99 s each on 8 vCPUs (AMD EPYC).", "HSE06-D3(BJ) single point in our DFT code, with a search for lower electronic states (46 atoms): 32 s on one H100.", "r²SCAN+rVV10 single point of a molecule in our DFT code, with a search for lower electronic states (13 atoms): 59 s on 16 vCPUs (AMD EPYC).", "rev-vdW-DF2 single point of a molecule in our DFT code, with a search for lower electronic states (13 atoms): 22 s on 16 vCPUs (AMD EPYC).", "RPBE single point of a molecule in our DFT code, with a search for lower electronic states (13 atoms): 15 s on 16 vCPUs (AMD EPYC).", "HSE06-D3(BJ) single point of a molecule in our DFT code, with a search for lower electronic states (13 atoms): 14 s on one H200.", "ωB97M-V single point of a molecule in our DFT code, with a search for lower electronic states (13 atoms): 24 s on one H200.", "r²SCAN+rVV10 single point of the bulk crystal in our DFT code, with a search for lower electronic states (2 atoms): 5 s on 16 vCPUs (AMD EPYC).", "rev-vdW-DF2 single point of the bulk crystal in our DFT code, with a search for lower electronic states (2 atoms): 4 s on 16 vCPUs (AMD EPYC).", "RPBE single point of the bulk crystal in our DFT code, with a search for lower electronic states (2 atoms): 4 s on 16 vCPUs (AMD EPYC).", "HSE06-D3(BJ) single point of the bulk crystal in our DFT code, with a search for lower electronic states (2 atoms): 12 s on one H200.", "ωB97M-V single point of the bulk crystal in our DFT code, with a search for lower electronic states (2 atoms): 19 s on one H200."]}